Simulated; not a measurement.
{"formula": "NbB5O10", "space_group": "P2_1/c", "property": "electric field gradients and quadrupole couplings", "method": {"name": "r²SCAN", "program": "dft", "known_error": "In our tests on 74 crystals, 83 quadrupole couplings of various elements lay typically 10% from the measured ones, and within 25% four times in five, though small ones can be far off."}, "notes": ["The gradients are for atoms at rest. Vzz is the tensor's principal value of largest size. A coupling is the size of eQVzz/h, for the isotope's tabulated quadrupole moment Q (Stone, IAEA, INDC(NDS)-0833, 2021). A site's number counts its element's sites in the structure's order.", "The remaining notes are on the crystal's structure and ground state.", "In a wide-gap oxide of Ti, V, Nb, Ta, Mo or W, the gap in r²SCAN is typically 0 to 15% below the measured edge of absorption, by our tests."], "caution": "The crystal's structure or ground state is in some doubt; see the notes after the results.", "values": {"sites": {"Nb": {"Vzz_1e21_V_per_m2": 1.53, "asymmetry": 0.51, "isotope": "93Nb", "quadrupole_coupling_size_MHz": 11.8, "highest_NQR_line_MHz": 1.93}, "B1": {"Vzz_1e21_V_per_m2": 2.44, "asymmetry": 0.46, "Vzz_axis": "at 89° to its shortest bond (to O)", "isotope": "11B", "quadrupole_coupling_size_MHz": 2.4, "highest_NQR_line_MHz": 1.24}, "B2": {"Vzz_1e21_V_per_m2": 2.46, "asymmetry": 0.5, "Vzz_axis": "at 90° to its shortest bond (to O)", "isotope": "11B", "quadrupole_coupling_size_MHz": 2.41, "highest_NQR_line_MHz": 1.26}, "B3": {"Vzz_1e21_V_per_m2": 2.41, "asymmetry": 0.54, "Vzz_axis": "at 90° to its shortest bond (to O)", "isotope": "11B", "quadrupole_coupling_size_MHz": 2.37, "highest_NQR_line_MHz": 1.24}, "B4": {"Vzz_1e21_V_per_m2": -0.32, "asymmetry": 0.26, "Vzz_axis": "at 39° to its shortest bond (to O)", "isotope": "11B", "quadrupole_coupling_size_MHz": 0.318, "highest_NQR_line_MHz": 0.161}, "B5": {"Vzz_1e21_V_per_m2": 2.43, "asymmetry": 0.5, "Vzz_axis": "at 89° to its shortest bond (to O)", "isotope": "11B", "quadrupole_coupling_size_MHz": 2.38, "highest_NQR_line_MHz": 1.24}, "O1": {"Vzz_1e21_V_per_m2": 6.85, "asymmetry": 0.44, "isotope": "17O", "quadrupole_coupling_size_MHz": 4.24, "highest_NQR_line_MHz": 1.23}, "O2": {"Vzz_1e21_V_per_m2": 7.98, "asymmetry": 0.45, "isotope": "17O", "quadrupole_coupling_size_MHz": 4.94, "highest_NQR_line_MHz": 1.43}, "O3": {"Vzz_1e21_V_per_m2": 7.92, "asymmetry": 0.41, "isotope": "17O", "quadrupole_coupling_size_MHz": 4.9, "highest_NQR_line_MHz": 1.43}, "O4": {"Vzz_1e21_V_per_m2": 6.66, "asymmetry": 0.51, "isotope": "17O", "quadrupole_coupling_size_MHz": 4.12, "highest_NQR_line_MHz": 1.18}, "O5": {"Vzz_1e21_V_per_m2": 6.27, "asymmetry": 0.62, "isotope": "17O", "quadrupole_coupling_size_MHz": 3.88, "highest_NQR_line_MHz": 1.09}, "O6": {"Vzz_1e21_V_per_m2": 8.39, "asymmetry": 0.36, "isotope": "17O", "quadrupole_coupling_size_MHz": 5.19, "highest_NQR_line_MHz": 1.52}, "O7": {"Vzz_1e21_V_per_m2": 7.97, "asymmetry": 0.34, "isotope": "17O", "quadrupole_coupling_size_MHz": 4.93, "highest_NQR_line_MHz": 1.45}, "O8": {"Vzz_1e21_V_per_m2": 7.95, "asymmetry": 0.56, "isotope": "17O", "quadrupole_coupling_size_MHz": 4.92, "highest_NQR_line_MHz": 1.4}, "O9": {"Vzz_1e21_V_per_m2": 6.42, "asymmetry": 0.5, "isotope": "17O", "quadrupole_coupling_size_MHz": 3.97, "highest_NQR_line_MHz": 1.14}, "O10": {"Vzz_1e21_V_per_m2": 8.07, "asymmetry": 0.34, "isotope": "17O", "quadrupole_coupling_size_MHz": 4.99, "highest_NQR_line_MHz": 1.47}}}, "structure": {"cell": {"a": 7.525, "b": 14.823, "c": 7.502, "beta": 87.51}, "sites": [["Nb", "4e", 0.1448, 0.1227, 0.4646], ["B", "4e", 0.2229, 0.7261, 0.9917], ["B", "4e", 0.2229, 0.0287, 0.0894], ["B", "4e", 0.223, 0.5034, 0.2858], ["B", "4e", 0.3279, 0.6181, 0.4878], ["B", "4e", 0.5277, 0.7524, 0.9802], ["O", "4e", 0.0814, 0.665, -0.0073], ["O", "4e", 0.1893, 0.6871, 0.5222], ["O", "4e", 0.1691, 0.0531, 0.923], ["O", "4e", 0.1717, 0.0867, 0.231], ["O", "4e", 0.181, 0.0261, 0.6141], ["O", "4e", 0.3092, 0.5474, 0.6227], ["O", "4e", 0.3042, 0.5818, 0.3069], ["O", "4e", 0.3914, 0.692, 0.9609], ["O", "4e", 0.3021, 0.214, 0.5106], ["O", "4e", 0.5065, 0.6587, 0.4922]], "relaxed_in": "r²SCAN", "starting_structure": "a calculated one from the Alexandria database"}, "ground_state": {"method": "r²SCAN", "program": "dft", "energy_above_hull_meV_per_atom": 112, "magnetic_order": "none"}, "notes_on_the_results": {"notes": ["By Löwdin's projections, B1's p orbital along the axis of Vzz holds 0.50 electrons, and the two across it 0.60 each on average; B2's p orbital along the axis of Vzz holds 0.50 electrons, and the two across it 0.60 each on average; B5's p orbital along the axis of Vzz holds 0.51 electrons, and the two across it 0.60 each on average. These counts move charge from anions to cations, so they compare only between sites with like neighbours, and to about 0.03 electron. In our tests an imbalance of under 0.2 electron followed the gradient poorly.", "The remaining notes are on the crystal's structure and ground state.", "The crystal's relaxation moved far from the starting structure."]}, "run_times": {"this_property": ["r²SCAN single point with electric field gradients (64 atoms, 48 k-points): 36 s on 16 vCPUs (Intel Xeon).", "r²SCAN single point (64 atoms, 48 k-points): 30 s on 16 vCPUs (AMD EPYC).", "Together these used 18 vCPU-minutes."]}}